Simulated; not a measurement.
{"formula": "KGaSnSe4", "space_group": "I222", "property": "relaxed structure and ground state", "method": {"name": "RPBE", "program": "dft", "in_general": "The crystal is relaxed with density functional theory in a plane-wave PAW code, using RPBE, a GGA functional, with spin. DFT starts from a learned potential's guess (PET-MAD or PET-OMat) where that lies near the starting structure, and from the starting structure too where the guess goes far. A few collinear magnetic orders are tried wherever a moment survives, and the relaxation keeps the starting symmetry unless such an order lowers it. All this is at 0 K, for perfectly ordered crystals, without zero-point energy, spin–orbit coupling, a Hubbard U or long-range dispersion forces.", "caveats": ["The real crystal is tetragonal, of the TlSe type, with Ga and Sn mixed on one site and half its K sites empty. This is an ordered model of it, in I222."]}, "structure": {"cell": {"a": 6.616, "b": 9.06, "c": 8.972}, "sites": [["K", "2a", 0, 0, 0], ["Ga", "2c", 0, 0, 0.5], ["Sn", "2d", 0, 0.5, 0], ["Se", "8k", 0.2382, 0.1511, 0.6489]], "relaxed_in": "RPBE", "starting_structure": "a guess, made by ordering the partly filled sites of an entry of the Crystallography Open Database", "before_relaxation": {"space_group": "I222", "cell": {"a": 6.403, "b": 8.186, "c": 8.186}, "sites": [["K", "2a", 0, 0, 0], ["Ga", "2c", 0, 0, 0.5], ["Sn", "2d", 0, 0.5, 0], ["Se", "8k", 0.235, 0.1625, 0.6625]]}}, "values": {"volume_Å3_per_atom": 38.41, "density_g_per_cm3": 3.36, "formation_energy_eV_per_atom": -0.713, "band_gap_eV": 1.93, "least_direct_gap_eV": 1.93, "magnetic_order": "none"}, "notes_on_the_results": {"notes": ["Relaxed KGaSnSe₄: space group I222, 7 atoms in the primitive cell, 38.41 Å³ per atom, 3.36 g/cm³", "Neighbours: K has 8 Se (4 at 3.78 and 4 at 3.84 Å). Ga has 4 Se at 2.48 Å [GaSe₄ tetrahedron, angles 101 to 115°]. Sn has 4 Se at 2.58 Å [SnSe₄ tetrahedron, angles 96 to 118°]. Se has 1 Ga at 2.48 Å, 1 Sn at 2.58 Å (Ga–Se–Sn 82°) and 2 K at 3.78 and 3.84 Å. The shortest Ga–Sn distance is 3.31 Å.", "Formation energy: −0.713 eV per atom, from bcc K (space group Im-3m), α-Ga (space group Cmce), grey Sn (space group Fd-3m) and trigonal Se (space group P3_121).", "Magnetism: no moments survive from a start with parallel spins.", "Band gap (RPBE): 1.93 eV, direct, at the zone-boundary point k = (0, 1, 0). Here k is in the reciprocal axes of the conventional cell."]}, "run_times": {"this_calculation": ["The learned potential PET-MAD, first guess at the structure, which DFT may not use (7 atoms): 12 s on 4 vCPUs (AMD EPYC).", "RPBE single point (7 atoms, 45 k-points, spin-polarised): 7 s on 4 vCPUs (AMD EPYC).", "RPBE relaxation, 3 runs (7 atoms): from 11 s (45 k-points, 7 steps) to 12 s (32 k-points, 6 steps) on 4 vCPUs (AMD EPYC), summing to 34 s.", "RPBE single point with band energies, 2 runs (7 atoms, 32 k-points): 5 s (bands at 4 k-points) and 11 s (bands at 51 k-points) on 4 vCPUs (AMD EPYC).", "Together these used 4.6 vCPU-minutes."]}}